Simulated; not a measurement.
{"material": "amorphous Al₀.₆Ga₀.₄O₁.₅ on monolayer MoS₂", "family": "amorphous insulators on monolayer channels", "design": {"channel": "MoS2", "host": "Al", "guest": "Ga", "share": 0.4, "nitrogen": 0}, "what": "one periodic stack of amorphous Al₀.₆Ga₀.₄O₁.₅ and monolayer MoS₂, with two interfaces", "formula": "Al32Ga22Mo12H8O85S24", "method": "A stack is periodic, with one perfect trigonal prismatic sheet of 12 formula units between the two faces of a film of the insulator. The film was melted and quenched alone by the learned potential PET-MAD, with every mass set to 25 u, and four hydrogens on each face, which extra anions balance (two H₂O in an oxide). Restraints kept it within 21 Å, the anions apart, and each hydrogen on an anion near its face. That potential, with D3's dispersion, laid the sheet on the film and set the stack's height. Then r²SCAN+rVV10 relaxed its atoms for up to about eight steps at Γ, and r²SCAN at one other k-point lined up the sheet and the film's middle by the potentials at their atoms. The insulator's edges are medians over 6 cells of the glass alone, which PET-MAD quenched and r²SCAN relaxed. They are from PBE0 with 1/ε∞ of exact exchange, in one snapshot of PET-MAD's zero-point and 300 K vibrations. The sheet is cut from the 2H crystal, as r²SCAN+rVV10 relaxes that. Its edges are the free sheet's in HSE06, each moved as spin–orbit coupling moves r²SCAN's. The code is our DFT code, but for the crystal, the spin–orbit shifts and the glass's ε∞, which are VASP's.", "check_against_measurements": {"summary": "This method failed its check, against 20 barriers for holes by photoemission on MoS₂ and WS₂ of one or more layers. A change of insulator was 1.31 eV off (root mean square), where 0.5 was allowed and predicting no change gives 1.28. The values were 1.0 eV off, and the worst, one each of TiO₂ and ZnO, 2.5 eV. Three changes of channel on silica were 0.95 eV off, against 0.57. Six conduction edges by internal photoemission were from 0.4 eV too low to 1.4 eV too high. These figures are from before hydrogen was tethered to the anions in the melt. The channel's gap, which the barrier for electrons subtracts, is unchecked, as are the density, the permittivity and the bonds.", "properties": {}}, "caveats": ["The barriers rest on the dipoles of the film's faces, which the potential and the assumed amount of hydrogen set, and the standard errors leave that out. The potential feels no long-range field, and nothing keeps a film unpolarised. So a stack's barriers are for the film's middle, between faces whose own can differ by 2 eV. An insulator that is grown on a sheet may meet it quite differently, and its screening of the sheet's gap isn't included.", "A stack has a gap if r²SCAN gives it over 0.3 eV at its one k-point. The others are averaged in, and the mean is unsound if they are the majority.", "By our own rule, a cell is partly crystallised if its cations' strongest Bragg peak is over half a perfect crystal's. Glassy ones have 0.15 to 0.4 of it, and some lie between.", "The hybrid's gaps of these glasses can miss those of real films by about 2 eV either way. Silica's is 9.9 eV against a measured 8.9 (Afanas'ev and Stesmans, 2000).", "The quick quench leaves defects in some films, such as molecules of water, or silicon with under four anions."], "against_photoemission": "This very pair wasn't compared. In the check's Al₂O₃ on monolayer MoS₂, the insulator's conduction edge over the channel's valence edge is 0.31 eV above one group's measured value, and the barrier for holes is 0.61 eV below one group's measured value. In the check's Al₂O₃ on multilayer MoS₂, the barrier for holes is within 0.1 eV of the median of 2 series of measurements (whose values span 0.0 eV). In the check's Al₀.₇₁Hf₀.₂₉O₁.₆₅ on multilayer MoS₂, the barrier for holes is 0.25 eV below one group's measured value. This design may miss by another amount.", "this_stack": {"electron_barrier_ev": 1.968, "hole_barrier_ev": 2.033, "r2scan_gap_at_one_k_point_ev": 2.071}, "mean_of_all_stacks": {"electron_barrier_ev": 1.275, "hole_barrier_ev": 2.723, "percent_with_a_gap": 100.0}, "partly_crystallised": false, "strongest_bragg_peak_of_the_cations": 0.213, "closest_pair_across_without_hydrogen": {"atoms": "S–O", "angstrom": 3.01}, "hydrogens_on_no_anion": 0, "oxygens_with_two_or_more_hydrogens": 0, "quench_ps": 15.0, "structure_from_learned_potential": {"lattice_angstrom": [[11.0, 0.0, 0.0], [-5.5, 9.526, 0.0], [0.0, 0.0, 27.058]], "sites_fractional": [["Mo", 0.1584, 0.6583, 0.0569], ["S", 0.826, 0.3265, 0.9999], ["S", 0.8252, 0.3247, 0.1151], ["Mo", 0.3253, 0.992, 0.0561], ["S", 0.9895, 0.6561, 0.0011], ["S", 0.9925, 0.6588, 0.1151], ["Mo", 0.1586, 0.1596, 0.0567], ["S", 0.8245, 0.8249, 0.0011], ["S", 0.8245, 0.8259, 0.1145], ["Mo", 0.3254, 0.4922, 0.057], ["S", 0.9922, 0.1602, 0.9995], ["S", 0.9929, 0.1598, 0.1146], ["Mo", 0.4916, 0.8251, 0.0562], ["S", 0.1586, 0.4919, 0.9996], ["S", 0.1595, 0.4932, 0.1145], ["Mo", 0.4919, 0.3255, 0.057], ["S", 0.1569, 0.9915, 0.9993], ["S", 0.1598, 0.9933, 0.1141], ["Mo", 0.6567, 0.6569, 0.0575], ["S", 0.3256, 0.3259, 0.9994], ["S", 0.325, 0.3256, 0.1143], ["Mo", 0.826, 0.9939, 0.0571], ["S", 0.4919, 0.6572, 0.9994], ["S", 0.491, 0.6595, 0.1144], ["Mo", 0.6593, 0.1598, 0.0569], ["S", 0.3242, 0.8246, 0.9984], ["S", 0.3248, 0.8262, 0.1134], ["Mo", 0.8241, 0.4906, 0.0581], ["S", 0.4931, 0.1601, 0.9993], ["S", 0.4914, 0.1581, 0.114], ["Mo", 0.9922, 0.8247, 0.0576], ["S", 0.6591, 0.4919, 0.0001], ["S", 0.6571, 0.4913, 0.1151], ["Mo", 0.992, 0.326, 0.0574], ["S", 0.6599, 0.9936, 0.9992], ["S", 0.6589, 0.9929, 0.1136], ["Al", 0.0666, 0.0653, 0.6853], ["Ga", 0.5499, 0.9202, 0.6771], ["Al", 0.4742, 0.8161, 0.3635], ["O", 0.3347, 0.3542, 0.5521], ["Al", 0.9492, 0.1321, 0.3914], ["Ga", 0.807, 0.157, 0.288], ["Ga", 0.1787, 0.8079, 0.6474], ["Ga", 0.2243, 0.0212, 0.3489], ["O", 0.1686, 0.878, 0.5799], ["O", 0.9116, 0.0437, 0.6547], ["O", 0.281, 0.5814, 0.7476], ["O", 0.5776, 0.8169, 0.3102], ["Ga", 0.9807, 0.2009, 0.6094], ["Al", 0.0079, 0.5869, 0.8473], ["Ga", 0.5265, 0.6456, 0.6466], ["O", 0.348, 0.8116, 0.3122], ["O", 0.1964, 0.245, 0.6855], ["O", 0.7897, 0.7704, 0.889], ["O", 0.0021, 0.0119, 0.406], ["Ga", 0.787, 0.9234, 0.6035], ["O", 0.8292, 0.789, 0.3176], ["Al", 0.6034, 0.1567, 0.3506], ["O", 0.6104, 0.8437, 0.6266], ["O", 0.6404, 0.6804, 0.8039], ["O", 0.6324, 0.044, 0.7311], ["O", 0.6295, 0.5443, 0.4182], ["O", 0.7673, 0.9716, 0.8153], ["O", 0.1192, 0.0445, 0.5102], ["O", 0.0299, 0.0084, 0.8487], ["O", 0.409, 0.4373, 0.744], ["O", 0.644, 0.8332, 0.3982], ["Al", 0.1936, 0.9862, 0.7469], ["Al", 0.0487, 0.6355, 0.4745], ["O", 0.1049, 0.5452, 0.3427], ["O", 0.5932, 0.9633, 0.4908], ["Al", 0.8183, 0.4332, 0.5169], ["O", 0.1303, 0.1727, 0.5967], ["O", 0.8306, 0.1149, 0.4397], ["O", 0.5507, 0.9999, 0.3863], ["Ga", 0.0894, 0.9581, 0.4472], ["Ga", 0.3117, 0.9278, 0.5306], ["O", 0.6326, 0.1214, 0.6491], ["O", 0.3711, 0.9129, 0.6659], ["O", 0.8031, 0.059, 0.232], ["O", 0.1577, 0.6339, 0.622], ["Al", 0.3036, 0.2976, 0.6238], ["Al", 0.7008, 0.2292, 0.7032], ["O", 0.0372, 0.553, 0.7803], ["O", 0.3506, 0.478, 0.6484], ["O", 0.8508, 0.8069, 0.5754], ["O", 0.4208, 0.1192, 0.331], ["O", 0.4684, 0.0066, 0.571], ["Al", 0.7391, 0.865, 0.3405], ["Al", 0.1239, 0.5309, 0.5689], ["O", 0.8032, 0.6018, 0.7359], ["O", 0.5477, 0.628, 0.5726], ["O", 0.5896, 0.3103, 0.7096], ["O", 0.0345, 0.726, 0.8945], ["O", 0.1096, 0.8323, 0.3383], ["Ga", 0.7222, 0.4833, 0.6819], ["Al", 0.6841, 0.8126, 0.8505], ["O", 0.0011, 0.6309, 0.2802], ["O", 0.0197, 0.3798, 0.6076], ["O", 0.7911, 0.2825, 0.3402], ["Al", 0.1657, 0.7132, 0.3143], ["O", 0.0663, 0.4005, 0.7039], ["O", 0.8451, 0.5443, 0.3522], ["Ga", 0.3854, 0.7115, 0.8614], ["O", 0.0389, 0.0159, 0.7505], ["O", 0.1298, 0.5417, 0.4479], ["O", 0.4587, 0.8522, 0.2069], ["O", 0.6212, 0.4025, 0.8056], ["O", 0.5947, 0.1341, 0.8277], ["O", 0.1643, 0.8173, 0.7671], ["O", 0.6115, 0.0878, 0.2886], ["O", 0.5976, 0.2659, 0.4037], ["O", 0.3516, 0.3017, 0.4282], ["Ga", 0.7314, 0.4641, 0.4065], ["Al", 0.2486, 0.4222, 0.7073], ["O", 0.8022, 0.3012, 0.7613], ["Ga", 0.4238, 0.1808, 0.4351], ["O", 0.8619, 0.424, 0.8568], ["O", 0.2448, 0.7775, 0.4899], ["Al", 0.6546, 0.9742, 0.4319], ["O", 0.2038, 0.6651, 0.848], ["Ga", 0.5085, 0.9031, 0.2692], ["Al", 0.5816, 0.0956, 0.5201], ["Al", 0.969, 0.0728, 0.8008], ["O", 0.9316, 0.3476, 0.2667], ["Al", 0.0186, 0.4959, 0.6606], ["O", 0.7118, 0.4712, 0.5506], ["O", 0.671, 0.5895, 0.646], ["Al", 0.1694, 0.2155, 0.5328], ["O", 0.377, 0.5493, 0.8354], ["Al", 0.2422, 0.2929, 0.3754], ["O", 0.012, 0.7859, 0.4815], ["O", 0.3404, 0.48, 0.3735], ["Al", 0.4014, 0.5298, 0.5357], ["O", 0.8286, 0.3999, 0.6686], ["Al", 0.7265, 0.3204, 0.8172], ["Ga", 0.6103, 0.9872, 0.7941], ["O", 0.3459, 0.7016, 0.4051], ["O", 0.8617, 0.503, 0.4564], ["Ga", 0.4619, 0.305, 0.7554], ["Ga", 0.4579, 0.0913, 0.63], ["Al", 0.1914, 0.5095, 0.3901], ["Ga", 0.4658, 0.6246, 0.7654], ["Ga", 0.0222, 0.8696, 0.5441], ["O", 0.4366, 0.1092, 0.4952], ["O", 0.0151, 0.2454, 0.7924], ["Ga", 0.7031, 0.6103, 0.5772], ["O", 0.5355, 0.7374, 0.708], ["Al", 0.9245, 0.4561, 0.3174], ["O", 0.1485, 0.9573, 0.6812], ["O", 0.555, 0.8091, 0.8882], ["Al", 0.4595, 0.4981, 0.4223], ["Ga", 0.9712, 0.8329, 0.8622], ["Al", 0.239, 0.6989, 0.7798], ["O", 0.8431, 0.0789, 0.564], ["O", 0.9106, 0.6819, 0.8162], ["O", 0.8445, 0.0568, 0.3382], ["O", 0.4047, 0.2183, 0.6275], ["O", 0.4347, 0.8172, 0.7984], ["O", 0.0904, 0.3053, 0.3888], ["O", 0.2104, 0.1704, 0.3309], ["O", 0.2601, 0.0152, 0.4162], ["Ga", 0.8774, 0.1792, 0.5033], ["Al", 0.9874, 0.3679, 0.7634], ["Al", 0.9249, 0.7092, 0.3201], ["Al", 0.9874, 0.6716, 0.749], ["O", 0.7532, 0.2485, 0.5181], ["O", 0.0356, 0.6621, 0.688], ["O", 0.064, 0.2804, 0.512], ["O", 0.9976, 0.5447, 0.5337], ["Al", 0.3081, 0.6589, 0.471], ["O", 0.3467, 0.124, 0.771], ["O", 0.4201, 0.574, 0.4723], ["O", 0.2807, 0.5898, 0.538], ["Al", 0.7279, 0.5858, 0.7943], ["H", 0.5442, 0.8999, 0.188], ["H", 0.423, 0.1886, 0.3087], ["H", 0.8554, 0.0111, 0.2363], ["H", 0.9838, 0.3717, 0.2365], ["H", 0.4351, 0.5215, 0.8531], ["H", 0.7896, 0.7858, 0.9247], ["H", 0.1106, 0.763, 0.9179], ["H", 0.5, 0.1158, 0.8199]]}, "structure_after_r2scan": {"lattice_angstrom": [[11.0, 0.0, 0.0], [-5.5, 9.526, 0.0], [0.0, 0.0, 27.058]], "sites_fractional": [["Mo", 0.1788, 0.5669, 0.0544], ["S", 0.8452, 0.2335, 0.997], ["S", 0.8455, 0.2342, 0.1127], ["Mo", 0.3464, 0.9004, 0.0547], ["S", 0.012, 0.5666, 0.9971], ["S", 0.0124, 0.5664, 0.1126], ["Mo", 0.1786, 0.0673, 0.0549], ["S", 0.845, 0.7336, 0.9984], ["S", 0.8454, 0.7329, 0.113], ["Mo", 0.3452, 0.4003, 0.0546], ["S", 0.0113, 0.0664, 0.9973], ["S", 0.0127, 0.0681, 0.113], ["Mo", 0.5121, 0.7338, 0.0547], ["S", 0.1783, 0.3998, 0.9969], ["S", 0.1787, 0.4006, 0.1124], ["Mo", 0.5119, 0.2336, 0.0544], ["S", 0.1795, 0.9005, 0.9976], ["S", 0.1797, 0.9005, 0.1126], ["Mo", 0.6778, 0.5662, 0.0552], ["S", 0.3448, 0.2335, 0.9969], ["S", 0.3456, 0.234, 0.1124], ["Mo", 0.8458, 0.901, 0.0557], ["S", 0.5123, 0.5673, 0.9969], ["S", 0.5113, 0.5669, 0.1126], ["Mo", 0.679, 0.0675, 0.055], ["S", 0.3457, 0.7335, 0.9966], ["S", 0.345, 0.7331, 0.1123], ["Mo", 0.8452, 0.4001, 0.0546], ["S", 0.5128, 0.067, 0.9968], ["S", 0.5118, 0.0678, 0.1123], ["Mo", 0.0126, 0.7332, 0.0551], ["S", 0.6786, 0.4006, 0.9969], ["S", 0.6783, 0.3994, 0.1125], ["Mo", 0.0117, 0.2336, 0.0548], ["S", 0.6801, 0.9011, 0.9976], ["S", 0.6784, 0.9003, 0.1127], ["Al", 0.0608, 0.0875, 0.6856], ["Ga", 0.544, 0.9428, 0.6775], ["Al", 0.469, 0.839, 0.3627], ["O", 0.3296, 0.3785, 0.5526], ["Al", 0.9437, 0.1552, 0.3911], ["Ga", 0.802, 0.1809, 0.2878], ["Ga", 0.1732, 0.8299, 0.6481], ["Ga", 0.22, 0.0448, 0.3492], ["O", 0.163, 0.8996, 0.5804], ["O", 0.9065, 0.0664, 0.6547], ["O", 0.2745, 0.603, 0.7485], ["O", 0.5725, 0.8404, 0.3097], ["Ga", 0.9751, 0.2237, 0.6089], ["Al", 0.0011, 0.6072, 0.8486], ["Ga", 0.5216, 0.6686, 0.6472], ["O", 0.342, 0.8334, 0.3097], ["O", 0.1916, 0.267, 0.686], ["O", 0.7842, 0.7938, 0.8903], ["O", 0.9974, 0.0358, 0.4065], ["Ga", 0.7815, 0.9459, 0.6037], ["O", 0.8223, 0.8102, 0.3168], ["Al", 0.5977, 0.1795, 0.3504], ["O", 0.6054, 0.8667, 0.6275], ["O", 0.6337, 0.7019, 0.8055], ["O", 0.6259, 0.0653, 0.7319], ["O", 0.6244, 0.5656, 0.4191], ["O", 0.76, 0.992, 0.8165], ["O", 0.1163, 0.0673, 0.5108], ["O", 0.0219, 0.0262, 0.8491], ["O", 0.4032, 0.4595, 0.745], ["O", 0.6398, 0.8568, 0.3977], ["Al", 0.1869, 0.0074, 0.7473], ["Al", 0.044, 0.6583, 0.4749], ["O", 0.1008, 0.5691, 0.3429], ["O", 0.5883, 0.9871, 0.4905], ["Al", 0.8141, 0.4563, 0.5178], ["O", 0.1254, 0.1964, 0.5969], ["O", 0.8246, 0.138, 0.4391], ["O", 0.5447, 0.022, 0.3857], ["Ga", 0.0843, 0.9812, 0.4475], ["Ga", 0.3065, 0.9513, 0.5311], ["O", 0.6274, 0.1438, 0.6498], ["O", 0.3657, 0.9355, 0.6666], ["O", 0.8013, 0.0839, 0.2312], ["O", 0.1531, 0.6567, 0.6231], ["Al", 0.2984, 0.3204, 0.6241], ["Al", 0.6946, 0.251, 0.7039], ["O", 0.0305, 0.5739, 0.7811], ["O", 0.3458, 0.5006, 0.6491], ["O", 0.8462, 0.8298, 0.5758], ["O", 0.4148, 0.1395, 0.3301], ["O", 0.4634, 0.0291, 0.5715], ["Al", 0.7341, 0.8882, 0.3399], ["Al", 0.1194, 0.555, 0.5697], ["O", 0.7963, 0.623, 0.7371], ["O", 0.5432, 0.6516, 0.5731], ["O", 0.5835, 0.332, 0.7105], ["O", 0.0228, 0.7424, 0.8973], ["O", 0.1045, 0.8551, 0.3391], ["Ga", 0.7164, 0.5052, 0.6827], ["Al", 0.6767, 0.8343, 0.8523], ["O", 0.9955, 0.6542, 0.2805], ["O", 0.0147, 0.403, 0.608], ["O", 0.7852, 0.3064, 0.3403], ["Al", 0.16, 0.7364, 0.3145], ["O", 0.0608, 0.4219, 0.7046], ["O", 0.8417, 0.5684, 0.3532], ["Ga", 0.377, 0.7321, 0.8623], ["O", 0.0327, 0.0378, 0.7509], ["O", 0.1258, 0.565, 0.4482], ["O", 0.4951, 0.9003, 0.2028], ["O", 0.6155, 0.4234, 0.8066], ["O", 0.5891, 0.1547, 0.8288], ["O", 0.1574, 0.8384, 0.7678], ["O", 0.6075, 0.1113, 0.2884], ["O", 0.5913, 0.2878, 0.4035], ["O", 0.346, 0.3246, 0.4291], ["Ga", 0.7265, 0.4853, 0.4071], ["Al", 0.2432, 0.4439, 0.7077], ["O", 0.796, 0.322, 0.7621], ["Ga", 0.4186, 0.2036, 0.4357], ["O", 0.8559, 0.4431, 0.8579], ["O", 0.2396, 0.8011, 0.4902], ["Al", 0.6486, 0.9968, 0.4314], ["O", 0.1959, 0.6872, 0.8489], ["Ga", 0.5038, 0.9268, 0.2683], ["Al", 0.5763, 0.1186, 0.5205], ["Al", 0.9623, 0.0933, 0.8016], ["O", 0.9297, 0.3717, 0.2676], ["Al", 0.013, 0.5174, 0.6611], ["O", 0.7075, 0.4941, 0.5519], ["O", 0.6665, 0.613, 0.6469], ["Al", 0.1652, 0.2388, 0.5329], ["O", 0.3675, 0.5699, 0.8362], ["Al", 0.237, 0.3163, 0.3762], ["O", 0.0064, 0.8082, 0.4818], ["O", 0.3359, 0.5032, 0.3742], ["Al", 0.3966, 0.5542, 0.536], ["O", 0.823, 0.4217, 0.6696], ["Al", 0.7203, 0.3407, 0.8181], ["Ga", 0.6036, 0.0074, 0.7946], ["O", 0.3408, 0.7258, 0.4046], ["O", 0.8572, 0.5248, 0.4571], ["Ga", 0.4554, 0.3265, 0.7561], ["Ga", 0.4528, 0.114, 0.6304], ["Al", 0.1872, 0.5334, 0.3903], ["Ga", 0.4593, 0.6465, 0.7661], ["Ga", 0.0173, 0.8918, 0.5444], ["O", 0.4308, 0.1318, 0.4957], ["O", 0.0083, 0.2661, 0.7934], ["Ga", 0.6987, 0.6339, 0.578], ["O", 0.5296, 0.7594, 0.7089], ["Al", 0.9197, 0.4794, 0.3182], ["O", 0.1417, 0.9784, 0.6818], ["O", 0.5457, 0.8275, 0.8896], ["Al", 0.455, 0.5214, 0.4229], ["Ga", 0.9651, 0.8519, 0.8638], ["Al", 0.2317, 0.72, 0.7805], ["O", 0.8369, 0.1004, 0.564], ["O", 0.9044, 0.7016, 0.8175], ["O", 0.8403, 0.0799, 0.3376], ["O", 0.3995, 0.2407, 0.6277], ["O", 0.4281, 0.8376, 0.7995], ["O", 0.0848, 0.3284, 0.3887], ["O", 0.2071, 0.1948, 0.3314], ["O", 0.2551, 0.0382, 0.4165], ["Ga", 0.8705, 0.1999, 0.5031], ["Al", 0.9814, 0.3889, 0.764], ["Al", 0.9197, 0.7323, 0.3208], ["Al", 0.9807, 0.6925, 0.7496], ["O", 0.7481, 0.2713, 0.5185], ["O", 0.0284, 0.6834, 0.6887], ["O", 0.0571, 0.3009, 0.5125], ["O", 0.9934, 0.5693, 0.5345], ["Al", 0.3037, 0.6838, 0.4709], ["O", 0.34, 0.1454, 0.7716], ["O", 0.4157, 0.5988, 0.4726], ["O", 0.2755, 0.6133, 0.5386], ["Al", 0.721, 0.607, 0.7955], ["H", 0.5945, 0.9552, 0.1947], ["H", 0.4166, 0.2101, 0.3084], ["H", 0.8619, 0.045, 0.2351], ["H", 0.9867, 0.3988, 0.2384], ["H", 0.4202, 0.5364, 0.8544], ["H", 0.7719, 0.7772, 0.9256], ["H", 0.0982, 0.7821, 0.9213], ["H", 0.4939, 0.1366, 0.8224]]}, "definitions": "The barrier for holes is the channel's valence edge less the insulator's, and that for electrons is the insulator's conduction edge less the channel's. By our own rule, the glass's valence edge passes over one filled level for every 20 anions, which in oxides usually puts it 0.2 to 0.7 eV under the highest, and with nitrogen can put it further. Its conduction edge passes over up to as many empty levels that are spread over fewer than ten atoms.", "run_times": ["r²SCAN and HSE06 on the channel in our DFT code, 2 runs (3 to 12 atoms): 8 to 30 s each on 16 vCPUs (AMD EPYC, Intel Xeon).", "melt, quench and vibrations of the glass with PET-MAD, 6 runs (125 atoms): 2,132 to 4,314 s each on 4 vCPUs (AMD EPYC).", "r²SCAN relaxation of the glass in our DFT code, 6 runs (125 atoms): 94 to 353 s each on 16 vCPUs (AMD EPYC, Intel Xeon).", "levels of the glass in our DFT code, once with HSE06 and twice with dielectric-dependent PBE0, 6 runs (125 atoms): 272 to 484 s each on 16 vCPUs (AMD EPYC, Intel Xeon).", "melt and quench of the film with PET-MAD, 16 runs (147 atoms): 997 to 3,388 s each on 4 vCPUs (AMD EPYC, Intel Xeon).", "relaxation of the sheet on the film with PET-MAD and D3, 16 runs (183 atoms): 475 to 765 s each on 4 vCPUs (AMD EPYC).", "r²SCAN+rVV10 relaxation of the stack in our DFT code, 16 runs (183 atoms): 52 to 253 s each on 16 vCPUs (AMD EPYC, Intel Xeon)."]}